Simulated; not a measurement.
{"formula": "C7H12Cl6N6O6", "space_group": "C2", "property": "band gap", "method": {"name": "HSE06, without phonons or spin–orbit coupling, but for the values that name the coupling", "program": "dft", "known_error": "In our tests on crystals of molecules or rare-gas atoms, HSE06's gap was 2 to 4.6 eV narrower than our G₀W₀'s and 3.8 narrower than one measured band gap, though 0.3 above one edge of absorption."}, "notes": ["HSE06's band edges were sought on its k-mesh, at points where the ground state's bands lie at or near their edges, and where its own levels pointed to a narrower gap. So a place that symmetry doesn't fix is usually taken from those bands, and is only rough.", "Coordinates of k are in the reciprocal axes of the conventional cell."], "values": {"band_gap_eV": 5.45, "gap_type": "indirect", "valence_top_at": "zone-boundary point k = (0.5, 0.5, 0)", "conduction_bottom_at": "near k = (0.08, 0, 0.2)", "least_direct_gap_eV": 5.49, "least_direct_gap_at": "Γ", "band_gap_with_spin_orbit_eV": 5.45}, "structure": {"cell": {"a": 17.135, "b": 8.488, "c": 5.929, "beta": 98.25}, "sites": [["C", "2a", 0, 0, 0], ["C", "4c", 0.0376, 0.7566, 0.1745], ["C", "4c", 0.114, 0.2434, 0.5136], ["C", "4c", 0.1659, 0.327, 0.7195], ["H", "4c", 0.0299, 0.2167, 0.1346], ["H", "4c", 0.0669, 0.9838, 0.3145], ["H", "4c", 0.0749, 0.5607, 0.3477], ["H", "4c", 0.101, 0.7373, 0.4957], ["H", "4c", 0.1376, 0.9428, 0.7202], ["H", "4c", 0.1806, 0.8009, 0.8484], ["O", "4c", 0.0816, 0.3322, 0.363], ["O", "4c", 0.1103, 0.0962, 0.5217], ["O", "4c", 0.1305, 0.8342, 0.7671], ["N", "2a", 0, 0.154, 0], ["N", "2a", 0, 0.6765, 0], ["N", "4c", 0.0379, 0.9184, 0.1776], ["N", "4c", 0.0759, 0.681, 0.3498], ["Cl", "4c", 0.1061, 0.4622, 0.843], ["Cl", "4c", 0.207, 0.1889, 0.9322], ["Cl", "4c", 0.2442, 0.4286, 0.6124]], "relaxed_in": "r²SCAN+rVV10", "starting_structure": "a measured one from the Crystallography Open Database"}, "ground_state": {"method": "r²SCAN+rVV10", "program": "dft", "energy_above_hull_meV_per_atom": 134, "band_gap_eV": 4.35, "magnetic_order": "none"}, "notes_on_the_results": {"notes": ["Spin–orbit coupling doesn't change the gap in r²SCAN on this structure, and so is taken not to change HSE06's.", "The remaining notes are on the crystal's structure and ground state.", "Its volume ends 6% smaller than in the measured structure from which it began. The calculation leaves out thermal and zero-point expansion."]}, "run_times": {"this_property": ["HSE06 single point with band energies (37 atoms, 15 k-points, bands at 6 k-points): 32 s on 16 vCPUs (AMD EPYC).", "r²SCAN single point (37 atoms, 24 k-points): 30 s on 4 vCPUs (Intel Xeon).", "r²SCAN single point (37 atoms, 120 k-points): 19 s on 16 vCPUs (AMD EPYC).", "r²SCAN single point with band energies, 3 runs (37 atoms, 24 k-points): from 10 s (bands at 10 k-points) to 25 s (bands at 80 k-points) on 16 vCPUs (AMD EPYC), summing to 50 s.", "r²SCAN+SOC single point with band energies (37 atoms, 24 k-points, with a search for the band edges over many further k-points): 1.9 min on 16 vCPUs (AMD EPYC).", "Together these used 60 vCPU-minutes.", "Of these, the runs added for a study of the band edges with spin–orbit coupling (methods run: r²SCAN, r²SCAN+SOC) used 51 vCPU-minutes.", "A calculation may also rest on runs that weren't added for it."]}}